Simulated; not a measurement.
{"property": "hyperfine couplings of a paramagnetic defect, as ESR and ENDOR would see them", "host": "monoclinic HfO₂", "formula": "HfO2", "defect": "an interstitial Hf", "symbol": "Hf_i", "charge": -1, "spin_S": "1/2", "method": "Every coupling is calculated by DFT, and not measured, in the plane-wave PAW program VASP 6.6.1 (a patched build), with the tensors as in Szász, Hornos, Marsman and Gali (Phys. Rev. B 88, 075202). Each is under its method's name: the screened hybrid HSE06; DD-PBE0, an unscreened hybrid with a share of 1/ε∞ = 0.22 of exact exchange (with ε∞ from r²SCAN in our DFT code); the meta-GGA r²SCAN; or the GGA PBEsol. With less exact exchange a trapped carrier tends to spread further. The cell has 144 sites, on r²SCAN's lattice from our DFT code, with the Γ point alone, a cutoff of 400 eV and the PAW files Hf_sv and O. The starting structure and the spin came from an earlier search over sites, shapes and spins, in r²SCAN and HSE06 in our DFT code. HSE06 relaxed it at that spin, aiming at forces under 0.05 eV/Å. Each method was then made self-consistent at that one structure and spin, from HSE06's orbitals. The contact term includes VASP's perturbative term for the core's polarisation at O, which VASP finds with a GGA's potential in every method. It leaves out the frozen core's polarisation at Hf. No quadrupole coupling is given for Hf, as the field gradient there depends too much on the PAW file or on spin–orbit coupling. The calculation is scalar-relativistic, with no spin–orbit coupling, and so has no g shift and no orbital term. It has no vibrations either. Nuclear spins, moments and abundances are from EasySpin's table, after Stone (IAEA INDC(NDS)-0658 and 0650).", "lab_check": "Couplings of a host's own d metal, or of a guest like it, with spin in its d shell are hardly checked, and may be as poor as those of other transition metals. For transition-metal guests' own nuclei, the method missed its check against 28 measured couplings: HSE06's median error in a coupling's size was 39%, with 8 within 30%. DD-PBE0's was 39%, r²SCAN's 51% and PBEsol's 48%. Even the 16 d³ and d⁵ ions of V to Fe, which have little orbital moment, were all too small in size in HSE06, by 30 to 57%. The 5 d⁷ and d⁸ ions of Co, Ni and Cu, whose orbital term is left out, were all too large, by 15 to 216%. For nuclei other than transition-metal guests' own, the method passed its check against 73 measured couplings of 45 centres: HSE06's median error in a coupling's size was 7%, with 65 within 30%. DD-PBE0's was 7%, r²SCAN's 10% and PBEsol's 19%. HSE06's median error in 16 measured quadrupole couplings' sizes was 8%, and 58 of 71 centres had the point group of their source's model. Signs weren't checked, and many of the measured values were read from abstracts or from others' tables. Another 8 measured centres have no finished calculation.", "known_error": "In tests in HSE06 on a few centres, the largest coupling of the atom with the most spin changed by up to 7% in a cell twice as large (5 centres, in SiC, AlN, Si₃N₄ and HfO₂), by up to 3% with a higher cutoff and finer grids (9 centres), and by under 1% when relaxed further (10). In the first two of those tests, weaker couplings changed by up to 11% and 6%. All of those were at the Γ point. For five more centres in smaller cells of InGaZnO₄, In₂O₃ and ZnO, three of them at a mean-value point, the higher cutoff and finer grids changed none by over 4%. In narrower gaps the spin reaches further, and the errors are larger: for Se⁺ in Si, in PBEsol, 512 sites on a mesh changed the nearest Si's coupling by about 20%, and a weaker one by over a factor of two. Each PAW file was tested on a few small radicals or free ions, against all-electron X2C in PySCF in the same functional, with the coupling's operator by our own code. Each isotope below has VASP's error in a for the worst test with s-like spin, and for the worst with pure p or d spin, whose a comes from polarisation alone, where there was such a test. Those errors are percentages of the all-electron HSE06 value, and a positive one lies on the side away from zero. With p or d spin, much of r²SCAN's and PBEsol's difference from HSE06 in a is this error in the core's treatment, so b and the atoms' spins compare the functionals more fairly. The field gradients weren't tested in that way. Quadrupole couplings of B, Zn, Ga, Ge and In may be somewhat off. Searching 47 defects again, with three times the random moves, found a state that was over 0.1 eV lower at 5 of their 154 stable charges (3%), all in oxides.", "definitions": "Couplings are for H = S·A·I, with the state's whole spin S, and include the sign of the isotope's magnetic moment. The isotropic part a is the contact term. The axial part b is half of the dipolar principal value of largest size, so an axial tensor has a + 2b along its axis and a − b across it. At g = 2, 28.0 MHz splits a line by 1 mT. Vzz is the electric field gradient's principal value of largest size, and η is |Vxx − Vyy|/|Vzz|. In the methods other than HSE06, b and Vzz are from the principal values whose axes lie nearest to HSE06's. An atom's spin is the net spin, in electrons, of all the space that is nearer to it than to any other atom, so a vacancy's is shared among its neighbours. The parts by angular momentum are those within its PAW sphere, which misses much of a diffuse orbital and can take in some of a neighbour's. Places are in Å from the defect's middle. They and the axes are in the Cartesian frame of the primitive cell below. A small v is a vacancy.", "notes": ["Spin lies in the d shell of Hf. Except in high-spin d⁵ and octahedral d³, the missing orbital term can change its couplings by up to a factor of three, or even their sign."], "structure_in_HSE06": {"in_words": "One Hf lies between the sites, with 6 O at 2.11 to 2.50 Å and 3 Hf at 2.61 to 2.84 Å.", "atoms_as_element_x_y_z_spin": ["Hf 0.00 0.00 0.00 0.23", "O 0.59 1.30 -1.56 0.02", "O 1.10 -1.75 -0.64 0.02", "O -0.06 1.86 1.12 0.03", "O -1.82 -1.10 0.55 0.01", "O 0.37 -0.64 2.11 0.03", "O -1.21 -0.99 -1.95 0.00", "Hf -1.46 0.49 2.11 0.13", "Hf 2.32 0.03 -1.28 0.23", "Hf -0.90 2.60 -0.70 0.05", "Hf -0.77 -2.71 -0.72 -0.04"]}, "spin_on_all_atoms_by_element": {"HSE06": {"Hf": 0.7, "O": 0.3}, "DD-PBE0": {"Hf": 0.7, "O": 0.3}, "r²SCAN": {"Hf": 0.7, "O": 0.3}, "PBEsol": {"Hf": 0.67, "O": 0.33}}, "isotopes": {"¹⁷⁷Hf": {"I": "7/2", "γ/2π_MHz/T": 1.728, "Q_barn": 3.37, "natural_abundance_percent": 18.6, "tests_on_radicals": {"with pure d spin": "none", "with s-like spin": {"all_electron_a_in_HSE06_MHz": 511, "VASP's_error_percent": {"HSE06": 10, "r²SCAN": 10, "PBEsol": 12}}, "VASP's_error_in_b_in_HSE06_percent": -7}}, "¹⁷O": {"I": "5/2", "γ/2π_MHz/T": -5.774, "Q_barn": -0.0256, "natural_abundance_percent": 0.038, "tests_on_radicals": {"with s-like spin": {"all_electron_a_in_HSE06_MHz": -275, "VASP's_error_percent": {"HSE06": 3, "r²SCAN": 15, "PBEsol": 6}}, "with pure p spin": {"all_electron_a_in_HSE06_MHz": -58.8, "VASP's_error_percent": {"HSE06": 5, "r²SCAN": 69, "PBEsol": 19}}, "VASP's_error_in_b_in_HSE06_percent": 2}}}, "about_the_shells": "No symmetry was imposed on the runs. The approximate point group has those of the crystal's operations that keep the nearby atoms within 0.07 Å (0.2 Å in a flexible network, if its bonds match), and the main spins and their couplings within 15%, in HSE06 or on a mesh if one was run. Spins and tensors are averaged over it, since the supercell and its k-point often have less symmetry than the defect. Where they split like nuclei by more than that, the group found is too low. A shell is the nuclei of one element that lie about as far from the defect's middle and whose principal values match within about 5% of the largest, by symmetry or by chance. Its values are their mean, and its place, neighbours and axis are those of one of them. Only the defect's own atoms, those with the most spin and the most strongly coupled are given, and none that lies nearly as close to the defect's image in the next cell. The values are for one frozen structure, whose spin can be gathered on fewer atoms than ESR finds. A real centre that hops or tunnels between like distortions shows their average, and one on another of the host's sites may differ.", "approximate_point_group": "C1", "shells": [{"nucleus": "¹⁷⁷Hf", "count": 1, "role": "the defect's own and the one with the most spin in HSE06", "place_Å": "0.00 0.00 0.00", "neighbours": "6 O at 2.11 to 2.50 Å and 3 Hf at 2.61 to 2.84 Å", "spin_on_each_atom": {"HSE06": 0.231, "DD-PBE0": 0.23, "r²SCAN": 0.234, "PBEsol": 0.21}, "spin_in_its_sphere_in_HSE06": {"s": 0.004, "p": 0.016, "d": 0.131}, "isotropic_a_MHz": {"HSE06": 139, "DD-PBE0": 135, "r²SCAN": 146, "PBEsol": 83.5}, "axial_b_MHz": {"HSE06": 29.0, "DD-PBE0": 29.0, "r²SCAN": 27.3, "PBEsol": 25.5}, "principal_values_in_HSE06_MHz": [198, 114, 107], "axis_of_b_in_HSE06": "1.00 -0.02 -0.09"}, {"nucleus": "¹⁷⁷Hf", "count": 1, "place_Å": "2.32 0.03 -1.28", "from_the_nearest_atom_with_the_most_spin_Å": 2.65, "neighbours": "7 O at 2.12 to 2.28 Å and 1 Hf at 2.65 Å", "spin_on_each_atom": {"HSE06": 0.23, "DD-PBE0": 0.225, "r²SCAN": 0.221, "PBEsol": 0.175}, "spin_in_its_sphere_in_HSE06": {"s": 0.003, "p": 0.006, "d": 0.182}, "isotropic_a_MHz": {"HSE06": 69.8, "DD-PBE0": 69.1, "r²SCAN": 74.6, "PBEsol": 50.3}, "axial_b_MHz": {"HSE06": 11.2, "DD-PBE0": 11.2, "r²SCAN": 10.3, "PBEsol": 9.24}, "principal_values_in_HSE06_MHz": [92.2, 61.2, 56.2], "axis_of_b_in_HSE06": "-0.61 0.11 0.78"}, {"nucleus": "¹⁷O", "count": 1, "place_Å": "2.86 1.54 0.22", "from_the_nearest_atom_with_the_most_spin_Å": 3.26, "neighbours": "4 Hf at 2.10 to 2.26 Å", "spin_on_each_atom": {"HSE06": 0.064, "DD-PBE0": 0.064, "r²SCAN": 0.062, "PBEsol": 0.058}, "spin_in_its_sphere_in_HSE06": {"s": 0.002, "p": 0.018}, "isotropic_a_MHz": {"HSE06": -20.0, "DD-PBE0": -19.9, "r²SCAN": -23.3, "PBEsol": -15.7}, "core's_part_of_a_in_HSE06_MHz": 3.02, "axial_b_MHz": {"HSE06": -4.54, "DD-PBE0": -4.58, "r²SCAN": -4.78, "PBEsol": -4.31}, "principal_values_in_HSE06_MHz": [-29.1, -15.5, -15.4], "axis_of_b_in_HSE06": "0.82 0.43 -0.38", "quadrupole_coupling_eQVzz/h_MHz": {"HSE06": -1.06, "DD-PBE0": -1.05, "r²SCAN": -1.01, "PBEsol": -0.97}, "η_in_HSE06": 0.15}, {"nucleus": "¹⁷⁷Hf", "count": 1, "place_Å": "-1.46 0.49 2.11", "from_the_nearest_atom_with_the_most_spin_Å": 2.61, "neighbours": "7 O at 2.08 to 2.32 Å and 1 Hf at 2.61 Å", "spin_on_each_atom": {"HSE06": 0.133, "DD-PBE0": 0.129, "r²SCAN": 0.112, "PBEsol": 0.09}, "spin_in_its_sphere_in_HSE06": {"s": 0.001, "p": 0.002, "d": 0.128}, "isotropic_a_MHz": {"HSE06": -15.0, "DD-PBE0": -13.5, "r²SCAN": -10.5}, "axial_b_MHz": {"HSE06": 4.64, "DD-PBE0": 4.63, "r²SCAN": 3.59, "PBEsol": 3.38}, "principal_values_in_HSE06_MHz": [-22.5, -16.7, -5.68], "axis_of_b_in_HSE06": "-0.45 0.22 0.87"}, {"nucleus": "¹⁷⁷Hf", "count": 1, "place_Å": "4.37 2.64 -0.73", "from_the_nearest_atom_with_the_most_spin_Å": 5.16, "neighbours": "7 O at 2.04 to 2.25 Å", "spin_on_each_atom": {"HSE06": 0.01, "DD-PBE0": 0.01, "r²SCAN": 0.013, "PBEsol": 0.015}, "spin_in_its_sphere_in_HSE06": {"s": 0.001, "d": 0.01}, "isotropic_a_MHz": {"HSE06": 19.7, "DD-PBE0": 20.2, "r²SCAN": 19.4, "PBEsol": 23.8}, "axial_b_MHz": {"HSE06": 0.46, "DD-PBE0": 0.47, "r²SCAN": 0.41, "PBEsol": 0.46}, "principal_values_in_HSE06_MHz": [20.6, 19.5, 19.0], "axis_of_b_in_HSE06": "0.76 0.60 -0.25"}, {"nucleus": "¹⁷O", "count": 1, "place_Å": "-1.82 -1.10 0.55", "from_the_nearest_atom_with_the_most_spin_Å": 2.19, "neighbours": "5 Hf at 2.12 to 2.30 Å", "spin_on_each_atom": {"HSE06": 0.006, "DD-PBE0": 0.006, "r²SCAN": 0.007, "PBEsol": 0.008}, "spin_in_its_sphere_in_HSE06": {"s": 0.001, "p": 0.003}, "isotropic_a_MHz": {"HSE06": -13.8, "DD-PBE0": -13.8, "r²SCAN": -15.4, "PBEsol": -14.1}, "core's_part_of_a_in_HSE06_MHz": 0.21, "axial_b_MHz": {"HSE06": -1.11, "DD-PBE0": -1.08, "r²SCAN": -1.11, "PBEsol": -0.62}, "principal_values_in_HSE06_MHz": [-16.1, -13.0, -12.5], "axis_of_b_in_HSE06": "0.49 0.85 -0.20", "quadrupole_coupling_eQVzz/h_MHz": {"HSE06": 1.65, "DD-PBE0": 1.63, "r²SCAN": 1.58, "PBEsol": 1.52}, "η_in_HSE06": 0.49}, {"nucleus": "¹⁷O", "count": 1, "place_Å": "3.37 -1.05 0.43", "from_the_nearest_atom_with_the_most_spin_Å": 3.55, "neighbours": "4 Hf at 2.14 to 2.28 Å", "spin_on_each_atom": {"HSE06": 0.044, "DD-PBE0": 0.044, "r²SCAN": 0.042, "PBEsol": 0.039}, "spin_in_its_sphere_in_HSE06": {"s": 0.001, "p": 0.013}, "isotropic_a_MHz": {"HSE06": -4.93, "DD-PBE0": -4.87, "r²SCAN": -6.92, "PBEsol": -2.52}, "core's_part_of_a_in_HSE06_MHz": 2.36, "axial_b_MHz": {"HSE06": -3.64, "DD-PBE0": -3.65, "r²SCAN": -3.67, "PBEsol": -3.23}, "principal_values_in_HSE06_MHz": [-12.2, -1.48, -1.11], "axis_of_b_in_HSE06": "0.74 -0.49 -0.46", "quadrupole_coupling_eQVzz/h_MHz": {"HSE06": 0.43, "DD-PBE0": 0.41, "r²SCAN": 0.39, "PBEsol": 0.26}, "η_in_HSE06": 0.71}, {"nucleus": "¹⁷⁷Hf", "count": 1, "place_Å": "4.33 -2.57 -0.74", "from_the_nearest_atom_with_the_most_spin_Å": 5.09, "neighbours": "7 O at 2.03 to 2.27 Å", "spin_on_each_atom": {"HSE06": 0.009, "DD-PBE0": 0.01, "r²SCAN": 0.01, "PBEsol": 0.014}, "spin_in_its_sphere_in_HSE06": {"d": 0.008}, "isotropic_a_MHz": {"HSE06": 11.1, "DD-PBE0": 11.3, "r²SCAN": 9.64, "PBEsol": 10.5}, "axial_b_MHz": {"HSE06": -0.32, "DD-PBE0": -0.32, "r²SCAN": -0.32, "PBEsol": -0.36}, "principal_values_in_HSE06_MHz": [11.6, 11.2, 10.4], "axis_of_b_in_HSE06": "-0.29 -0.02 0.96"}], "agreement_between_methods": {"about": "Each is against HSE06. The overlap is 1 − Σ|s − s′|/Σ(|s| + |s′|) over all atoms, and is 1 where their spins are the same. The counts and the mean are over the shells above that have a principal value of 5 MHz or more in HSE06, and the mean is of the changes' sizes, in the principal value whose axis lies nearest to that of HSE06's largest. DD-PBE0 has nearly HSE06's share of exact exchange in this host, so their agreement is little test.", "DD-PBE0": {"overlap_of_the_atoms'_spins": 0.99, "shells_with_the_same_sign_of_a": "8 of 8", "same_strongest_shell": true, "mean_change_in_the_largest_principal_value_percent": 2}, "r²SCAN": {"overlap_of_the_atoms'_spins": 0.96, "shells_with_the_same_sign_of_a": "8 of 8", "same_strongest_shell": true, "mean_change_in_the_largest_principal_value_percent": 11}, "PBEsol": {"overlap_of_the_atoms'_spins": 0.87, "shells_with_the_same_sign_of_a": "8 of 8", "same_strongest_shell": true, "mean_change_in_the_largest_principal_value_percent": 21}}, "host_crystal": {"space_group": "P2_1/c", "primitive_cell_Å": ["5.1136 0.0000 -0.0068", "0.0000 5.1816 0.0000", "-0.8647 0.0000 5.2237"], "supercell_matrix": [[-1, 2, -1], [1, 2, 1], [2, -1, -1]], "nearest_image_Å": 12.4}, "run_times": ["a rough start in PBEsol or PBEsol+U, an HSE06 relaxation, and the couplings in HSE06 and then in the three other methods, in VASP (145 atoms): 5,141 s on 16 vCPUs (AMD EPYC)."]}